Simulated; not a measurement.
{"formula": "Y4ZnAl3", "space_group": "P4/mmm", "property": "optical response and colour of a metal", "method": {"name": "r²SCAN", "program": "dft", "known_error": "In our tests on 21 metals, its reflectance near 633 nm missed the measured one by 4 percentage points in the median, but by 19 to 28 in copper, TiN and AuAl₂, and in an earlier test by 38 in VN."}, "notes": ["The spectrum is that of independent particles, without local fields or spin–orbit coupling. The free electrons' damping isn't calculated, but taken as 0.1 eV. The transitions between bands are smeared by 0.1 eV, and their lifetimes, which would smooth peaks and dips, are left out.", "A reflectance is a flat surface's at normal incidence, and the colour is that of its mirror reflection in daylight. They and ε are means over polarisations. The film is free-standing and has that mean ε, and the sunlight is AM1.5G. The sphere is far smaller than the wavelength, and a value for a range is a mean over photon energy.", "The lowest plasmon is taken as the first energy at which ε₁ rises through zero with an ε₂ under 2, or under 5 if that zero is sharp. The strongest peak of energy loss can lie far higher. Over 8 eV ε₁ often grazes zero, so the plasmon can be many eV wide, and another zero could have counted. Its energy hasn't been tested against measurement."], "structure": {"cell": {"a": 3.563, "c": 14.639}, "sites": [["Y", "2g", 0, 0, 0.1204], ["Y", "2g", 0, 0, 0.3735], ["Zn", "1c", 0.5, 0.5, 0], ["Al", "1d", 0.5, 0.5, 0.5], ["Al", "2h", 0.5, 0.5, 0.2459]], "relaxed_in": "r²SCAN", "starting_structure": "a calculated one from the Alexandria database"}, "values": {"unscreened_plasma_energy_of_free_electrons_eV": 3.38, "least_unscreened_plasma_energy_over_polarisations_eV": 3.01, "polarisation_of_plasmon_and_onset": "across c", "lowest_plasmon_eV": 13.41, "interband_onset_eV": null, "reflectance_percent": {"450 nm": 57, "550 nm": 59, "633 nm": 62, "650 nm": 61}, "permittivity_at_633_nm": {"ε1": -1.8, "ε2": 31}, "interband_ε2": {"0.5 eV": 14, "0.75 eV": 11, "1 eV": 14, "1.25 eV": 25, "1.5 eV": 36, "2 eV": 30, "3 eV": 16, "5 eV": 4.4}, "plasmonic_quality_−ε1/ε2_at_633_nm": 0.06, "colour_CIELAB": {"L*": 82, "a*": 2, "b*": 2, "C*": 2}, "sunlight_absorbed_by_an_opaque_piece_percent": 43, "daylight_through_a_10_nm_film_percent": 18, "width_of_hyperbolic_range_eV": 0.0, "absorption_of_a_small_sphere_in_water_um2_per_um3": {"400 to 700 nm": 13, "700 to 1350 nm": 2.9}, "mean_interband_ε2_from_800_to_2500_nm": 20}, "ground_state": {"method": "r²SCAN", "program": "dft", "energy_above_hull_meV_per_atom": 22, "magnetic_order": "none"}, "notes_on_the_results": {"notes": ["The free electrons' plasma energy is 3.38 eV (3.6 across c and 3.0 along c). The plasmon is given for light polarised across c, where the crystal conducts best. That polarisation's ε₁ first rises through zero at 0.65 eV, but with an ε₂ of 16 that is too damped to count as a plasmon. The lowest zero that is sharp, or has little loss, is the plasmon at 13.41 eV.", "Up to 8 eV, the mean ε₂ of the transitions between bands has local peaks of 37 at 1.6 eV and 6.0 at 6.4 eV. For light polarised across c, the ε₂ of the transitions between bands is already over 1 at 0.3 eV, the lowest energy that is looked at, so no onset is given. A clear window, in which it stays under 1 just above the plasmon, is looked for only where the plasmon lies under 5 eV.", "The absorption of a small sphere of it in water has no strong, clear peak between 0.5 and 5 eV, but rises to 120 μm² per μm³ by 5 eV. The sphere's plasmon needs ε₁ near −3.5 and a small ε₂."]}, "run_times": {"this_property": ["r²SCAN single point with independent-particle optics (8 atoms, 288 k-points, 109 bands, k·p interpolation between the k-points): 63 s on 4 vCPUs (AMD EPYC)."]}}